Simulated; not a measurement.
{"formula": "NiRhPd4", "space_group": "C2/m", "property": "magnetic moments under pressure", "method": {"name": "r²SCAN, from cells of slightly less and more volume with the shape and atoms relaxed, at 0 K", "program": "dft", "known_error": "In our tests of r²SCAN on three strongly magnetic metals, the net moment's fall with pressure was within 12% of the measured one in two of them, but three times too small in YFe₂, and in 29 crystals whose d ln m/d ln V was 1 or more, another meta-GGA found no magnetic order in half, and typically differed by a factor of two in the rest."}, "notes": ["The remaining notes are on the crystal's structure and ground state.", "r²SCAN can give a metal moments that are too large, or that the real one lacks, and can choose the wrong order."], "caution": "The crystal's structure or ground state is in some doubt; see the notes after the results.", "values": {"log_moment_slope_with_log_volume": 1.42, "hydrostatic_bulk_modulus_GPa": 187}, "structure": {"cell": {"a": 14.15, "b": 2.728, "c": 4.714, "beta": 109.96}, "sites": [["Ni", "2a", 0, 0, 0], ["Rh", "2d", 0, 0.5, 0.5], ["Pd", "4i", 0.1642, 0, 0.8273], ["Pd", "4i", 0.3396, 0, 0.6803]], "relaxed_in": "r²SCAN", "starting_structure": "a calculated one from the Alexandria database"}, "ground_state": {"method": "r²SCAN", "program": "dft", "energy_above_hull_meV_per_atom": 50, "magnetic_order": "ferromagnetic"}, "notes_on_the_results": {"notes": ["With 2% less and more volume (steps of 0.02 in ln V), and the shape and atoms relaxed, in the same magnetic order, the pressure changes by +3.95 and −3.52 GPa, which is a bulk modulus of 187 GPa. Each 1% of volume changes a by 0.34%, b by 0.33% and c by 0.33%, and the angles too.", "The integral of the spin density's size, which is 0.66 μB per atom, changes by −2.70% when squeezed and by +2.97% when stretched, so d ln m/d ln V is 1.42. The net moment changes by −0.094 and +0.105 μB per formula unit.", "The remaining notes are on the crystal's structure and ground state.", "The ground state leaves out spin–orbit coupling, which is strong on Rh, and can change or remove the moments, and with them the order and any gap."]}, "run_times": {"this_property": ["r²SCAN relaxation in a fixed cell, 9 runs (6 atoms, 972 k-points, spin-polarised): from 28 s (1 step) to 98 s (3 steps) on 16 vCPUs (Intel Xeon), summing to 9.2 min."]}}